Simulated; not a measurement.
{"formula": "Co2RhGa3", "space_group": "P4/mmm", "property": "magnetocrystalline anisotropy and orbital moments", "method": {"name": "r²SCAN with spin–orbit coupling, in the projected form, by second variation, summed by tetrahedra", "program": "dft", "known_error": "On 20 ferromagnetic metals in our tests, given their measured structures and orders, it had the measured easy direction for 16 and the anisotropy constant within a factor of two for 10, but another order can reverse its sign. r²SCAN has no unique form for spins that can tilt. On 60 random magnets with small cells, in the DFT code but with smearing, older PAW data and coarser k-meshes, the spin–orbit part in its multicollinear form, which we trust less, differed from the projected form's by a median of 21%, and had the other sign for 6. In the projected form, second variation came within 10% of self-consistent runs for 56 of the 58 of those that had both."}, "notes": ["In the calculated order, spins are opposed in all of the Co–Co pairs at 2.76 Å and in none at 2.93 Å. The real crystal's pattern can be another.", "The anisotropy is for 0 K, and includes the dipolar energy. We haven't tested the orbital moments against measurements.", "The remaining notes are on the crystal's structure and ground state.", "r²SCAN puts the magnetic metals Cr, Fe and Co too low in energy beside many of their compounds, so one that has been made can seem unstable, most of all where that element is among its competing phases.", "r²SCAN can give a metal moments that are too large, or that the real one lacks, and can choose the wrong order."], "structure": {"cell": {"a": 2.934, "c": 8.57}, "sites": [["Co", "2g", 0, 0, 0.3392], ["Rh", "1a", 0, 0, 0], ["Ga", "1d", 0.5, 0.5, 0.5], ["Ga", "2h", 0.5, 0.5, 0.1805]], "relaxed_in": "r²SCAN", "starting_structure": "a calculated one from the Alexandria database"}, "values": {"anisotropy_constant_MJ_per_m3": 0.15, "anisotropy_energy_meV_per_magnetic_atom": 0.033, "easy_axis": "c", "direction_is_clear_of_the_k_point_error": true, "orbital_moments_μB": {"spins along c": {"Co": 0.028}, "spins along a": {"Co": 0.031}}}, "ground_state": {"method": "r²SCAN", "program": "dft", "energy_above_hull_meV_per_atom": 5, "magnetic_order": "antiferromagnetic"}, "notes_on_the_results": {"notes": ["Spin–orbit coupling is added to the collinear state by second variation. In r²SCAN the spin moments within atomic spheres are Co ±0.78 μB.", "The easy axis is c. Spins at right angles to it, along a, cost 0.0335 meV per magnetic atom more, so K = 0.145 MJ/m³, to within about 0.016 from the k-points and how they are summed.", "In meV per magnetic atom, the energy along a less that along c is made of +0.0397 from spin–orbit coupling in second variation with smearing, +0.0002 from removing the smearing and −0.0064 from the dipolar fields between the atoms (without a sample's shape). Half the change in each element's spin–orbit energy is Co +0.0154, Rh +0.0146, Ga +0.0091. That splits what two elements cause together equally between them, and would add up to the first part if second order were exact.", "Orbital moments are means over a site's atoms, projected on orthogonalised (Löwdin) atomic orbitals, in second variation, and positive where parallel to the atom's spin.", "The dipolar part is summed over the spin density of the run without spin–orbit coupling. It leaves out each atom's field on itself, taking an atom to be all the points that lie nearest to it. With touching spheres as the atoms, it would be −0.0059 meV per magnetic atom, in place of −0.0064.", "In its projected form, r²SCAN sees the spin density only along the direction that is being tested, so a tilt of the spins away from that direction has no exchange field.", "The finest k-mesh has 13,122 points. The directions' energies are summed on it by tetrahedra, which have no smearing but converge more slowly with the k-mesh. The density, the spin and orbital moments and the elements' shares have a Gaussian smearing of 0.1 eV. The PAW data and the cutoff, of 561 eV, are the defaults of the DFT code."]}, "run_times": {"this_property": ["r²SCAN single point (6 atoms, 486 k-points, spin-polarised): 30 s on 4 vCPUs (Intel Xeon).", "NumPy and SciPy, dipolar sum over the spin density: 4 s on 4 vCPUs (Intel Xeon).", "r²SCAN single point with force-theorem magnetic anisotropy, continued from the converged state, 2 runs (6 atoms, 486 k-points, spin-polarised): 3.6 min (3,888-point k-mesh for the non-self-consistent bands) and 6.4 min (13,122-point k-mesh for the non-self-consistent bands) on 4 vCPUs (Intel Xeon).", "Together these used 42 vCPU-minutes."]}}